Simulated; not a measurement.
{"fragment": "Ni(CH3NC(CH3)NCH2)(Me-amd)", "formula": "NiC8H17N4", "abbreviations": {"Me-amd": "N,N'-dimethylacetamidinate, C4H9N2"}, "face": "δ-Ni₂Si(100)", "about": "Part of a network of reactions for the thermal atomic layer deposition of Ni2Si on itself. The slab was cut from the crystal at rev-vdW-DF2's lattice (a = 5.016, b = 3.715, c = 7.040 Å), and is 6.9 Å thick, with its lowest 44% of atoms held and Ni outermost. In rev-vdW-DF2 it had the lowest surface energy, by only 1 to 3%, of 57 endings of 9 low-index faces that aren't polar, each in its smallest cell, at chemical potentials midway between those of the film's equilibria with its two neighbouring solids. In rev-vdW-DF2's tests of this slab with Cl, CO and an adatom, a finer k-mesh than the energies' moved an energy of adsorption by up to 0.007 eV (0.5%), a wider cell (where the site was the same) by 0.009 eV (0.7%), and more held layers by 0.07 eV (5.0%), where the percentages are of those energies' mean size. The film is taken to be this form of the crystal, though it may grow in another, or be amorphous.", "method": "Plane-wave PAW DFT. rev-vdW-DF2 made the structures and vibrations, from starts that learned potentials proposed, and r²SCAN+rVV10, optB88-vdW and RPBE are single points on those structures. optB88-vdW is close kin to rev-vdW-DF2, so their agreement shows little, and RPBE has no dispersion, so it binds large fragments too weakly. A star marks what is adsorbed. Each fragment is alone in its cell on a clean face, where a film that grows is crowded and rough. Energies are electronic, with no zero-point energy unless they say so. The slab is Ni72Si36, with its lowest 48 atoms held, in a cell of 1.57 nm² by 25 Å, with a dipole correction. Its k-mesh is 2×2 shifted for structures and 2×2 shifted for energies, which are extrapolated from a Gaussian smearing of 0.2 eV. Each energy had a search for lower electronic states. rev-vdW-DF2's also tested for a magnet, and the other methods have spin only where it found one. Free molecules and solids were relaxed in rev-vdW-DF2 too, in cells and meshes of their own, and each method has one cutoff for them and the slab. Atoms count as bonded within 1.22 times the sum of their covalent radii plus 0.1 Å, and hollows of different stacking aren't told apart. Wavenumbers are with the slab held still, so by the reduced mass the stretch of a bond to one of its atoms is too low, by up to about half where that atom is much the lighter.", "search": "The learned potential PET-MAD relaxed 112 starts, which were made by docking it at random sites. It then tried 96 changes to the lowest. Another learned potential relaxed 144 more starts. DFT relaxed 4 of the proposed structures.", "known_errors": ["Against 9 binding energies of H, O and small molecules on Ru, Rh and Ir, derived from measurements, the mean absolute error was 0.33 eV (29% of the mean size) in rev-vdW-DF2, 0.49 (43%) in r²SCAN+rVV10, 0.33 (29%) in optB88-vdW and 0.29 (25%) in RPBE. In rev-vdW-DF2, all of them were too strong. RPBE's error is mostly that of NH₃ and two alkanes, which it binds too weakly or not at all. In rev-vdW-DF2, 7 differences between them of over 0.2 eV (0.61 on average) were 25% off, and 100% had the right sign. So rev-vdW-DF2 missed our pass mark (0.2 eV and 25%, with differences under 50% off and 85% right in sign). Trends between faces are barely tested. No measured case had a halogen, a precursor or a large ligand, or was on Mo or a compound.", "In all 26 whole reactions that were checked against tabulated enthalpies (of metal halides, carbonyls and RuO₄), all four methods put the way from the gaseous precursor to the film too far uphill, by a mean 1.6 to 1.9 eV a molecule (47% to 57% of the mean size). Their spread doesn't show this error, and how it's shared among the steps is unknown.", "A random 75 early fragments were searched again, about three times as hard and from another seed. In rev-vdW-DF2 that found a state over 0.1 eV lower (3% of a mean formation energy) in 6 of them, by at most 0.8 eV. The larger ones among them had had about 50 to 65 starts on PET-MAD, where later ones have 112."], "first_starts_that_became_something_else_on_PET-MAD": {"Ni(Me-amd)* + CH3NC(CH3)NCH2*": 1, "Ni(CH3NC(CH3)NCH2)* + Me-amd*": 1}, "formation_energy_eV": {"reaction": "Ni(solid) + 8 CH4(g) + 4 NH3(g) → Ni(CH3NC(CH3)NCH2)(Me-amd)* + 13.5 H2(g)", "rev-vdW-DF2": 6.51, "r²SCAN+rVV10": 7.4, "optB88-vdW": 6.29, "RPBE": 10.55, "range": "4.26 eV, 55% of their mean size (1.11 eV without RPBE)", "signs": "agree"}, "in_rev-vdW-DF2": {"bonded": "Ni to 3 Ni and 2 Si; C to 1 Ni; N to 1 Si; N to 1 Ni (×2)", "bonds_to_the_slab_Å": {"Ni1–Si(s)": [2.19, 2.47], "Ni1–Ni(s)": [2.5, 2.59, 2.62], "C2–Ni(s)": [1.99], "N5–Si(s)": [1.85], "N11–Ni(s)": [1.91], "N20–Ni(s)": [1.91]}, "own_bonds_Å": {"Ni1–N5": 2.19, "C2–N5": 1.46, "N5–C6": 1.38, "C6–C7": 1.5, "C6–N11": 1.31, "N11–C12": 1.46, "C16–N20": 1.47, "N20–C21": 1.34, "C21–C22": 1.52, "Ni1–N26": 1.92, "C21–N26": 1.34, "N26–C27": 1.46}, "bader_charge_e": -1.09, "bader_charges_e": {"Ni1": 0.19, "C2": 0.15, "N5": -1.38, "C6": 1.0, "C7": 0.02, "N11": -1.11, "C12": 0.33, "C16": 0.32, "N20": -1.08, "C21": 1.01, "C22": 0.01, "N26": -1.09, "C27": 0.33}, "work_function_eV": {"clean": 4.96, "with_it": 3.72}, "d_band_centre_of_the_bonded_atoms_when_clean_eV": -1.59, "largest_move_of_a_slab_atom_Å": 0.25, "poses_and_their_eV_above_it_on_the_structures_mesh": [["Ni to 3 Ni and 2 Si; C to 1 Ni; N to 1 Si; N to 1 Ni (×2)", 0.0], ["Ni to 3 Ni and 2 Si; C to 1 Ni; N to 1 Ni (×2); N to 1 Si", 0.04], ["Ni to 3 Ni and 2 Si; C to 1 Ni; N to 1 Ni (×3)", 0.06], ["Ni to 2 Ni and 2 Si; C to 1 Ni; N to 1 Ni (×2); N to 1 Ni and 1 Si", 0.32]], "structure_Å": "Ni1 0.00 0.00 0.51; C2 1.49 -2.26 1.40; H3 0.69 -2.43 2.14; H4 2.36 -2.90 1.62; N5 1.87 -0.85 1.27; C6 2.42 -0.07 2.26; C7 2.18 -0.42 3.69; H8 1.52 -1.29 3.78; H9 1.71 0.43 4.22; H10 3.13 -0.64 4.21; N11 3.10 0.98 1.88; C12 3.59 1.92 2.89; H13 2.76 2.51 3.31; H14 4.11 1.40 3.71; H15 4.30 2.61 2.41; C16 0.26 4.19 2.73; H17 1.06 4.73 2.22; H18 0.60 3.99 3.77; H19 -0.62 4.86 2.77; N20 -0.01 2.95 2.00; C21 -0.63 1.95 2.64; C22 -1.30 2.23 3.97; H23 -0.71 1.84 4.82; H24 -1.46 3.30 4.13; H25 -2.28 1.73 4.01; N26 -0.68 0.70 2.16; C27 -1.46 -0.30 2.89; H28 -2.54 -0.11 2.85; H29 -1.29 -1.28 2.43; H30 -1.16 -0.38 3.95; Ni(s) -0.05 -0.69 -1.88; Ni(s) 1.20 1.42 -1.34; Si(s) -1.07 1.44 -0.73; Si(s) 2.16 -0.57 -0.54; Ni(s) -2.23 -0.58 -0.67; Ni(s) 0.85 -2.57 -0.46; Ni(s) 3.37 1.38 0.03; Ni(s) 0.17 3.22 0.11"}, "run_times": ["a search for a fragment's poses with the learned potential PET-MAD (138 atoms): 1,511 s on 16 vCPUs (AMD EPYC).", "relaxations with a learned potential, and not DFT (138 atoms): 40 s on one shared H100.", "rev-vdW-DF2 relaxation of a slab, 5 runs (108 to 138 atoms): 70 to 631 s each on 16 vCPUs (AMD EPYC).", "rev-vdW-DF2 single point on a slab, with a search for lower electronic states, 3 runs (108 to 138 atoms): 65 to 739 s each on 16 vCPUs (AMD EPYC).", "r²SCAN+rVV10 single point on a slab, with a search for lower electronic states, 2 runs (108 to 138 atoms): 272 to 1,121 s each on 16 vCPUs (AMD EPYC, Intel Xeon).", "optB88-vdW single point on a slab, with a search for lower electronic states, 2 runs (108 to 138 atoms): 76 to 79 s each on 16 vCPUs (AMD EPYC, Intel Xeon).", "RPBE single point on a slab, with a search for lower electronic states, 2 runs (108 to 138 atoms): 65 to 70 s each on 16 vCPUs (AMD EPYC, Intel Xeon).", "rev-vdW-DF2 force constants of an adsorbate by finite differences in the DFT code, 5 runs (138 atoms): 973 to 2,415 s each on 16 vCPUs (AMD EPYC, Intel Xeon)."]}